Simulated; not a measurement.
{"formula": "Ag6V2O5(AsO4)2", "space_group": "C2/c", "property": "spin–orbit splittings at the band edges", "method": {"name": "r²SCAN with spin–orbit coupling", "program": "dft", "known_error": "In our tests on 11 semiconductors with no atom heavier than tellurium, r²SCAN's split-off energies were typically 5% under the measured ones (in Carrier and Wei, arXiv:cond-mat/0403409), while its gaps are usually too narrow, and its spin splittings have had only one test against measurement (Sakano et al., arXiv:1205.3005)."}, "notes": ["The bands, and so the gap, were made self-consistent with spin–orbit coupling, with no atom moved.", "The crystal has an inversion, which with time reversal keeps every level twofold, so no band's spins are split.", "Coordinates of k are in the reciprocal axes of the conventional cell.", "The remaining notes are on the crystal's structure and ground state.", "r²SCAN puts Cu's and Ag's filled d levels too high, so such a compound's gap is typically 0.8 to 1.5 eV too narrow, and can close."], "values": {"r²SCAN_gap_without_the_coupling_eV": 1.48, "r²SCAN_gap_with_the_coupling_eV": 1.45, "valence_top_at": "Γ", "conduction_bottom_at": "zone-boundary point k = (1, 0, 0)", "valence_spin_splitting_meV": 0, "valence_spin_splitting_coefficient_α_eV_Å": 0, "conduction_spin_splitting_meV": 0, "conduction_spin_splitting_coefficient_α_eV_Å": 0}, "structure": {"cell": {"a": 18.804, "b": 5.377, "c": 12.987, "beta": 112.18}, "sites": [["Ag", "8f", 0.0014, 0.0222, 0.3887], ["Ag", "8f", 0.2002, 0.019, 0.457], ["Ag", "8f", 0.2069, 0.0181, 0.2021], ["V", "8f", 0.0912, 0.465, 0.7704], ["As", "8f", 0.1203, 0.5003, 0.5386], ["O", "4e", 0, 0.3753, 0.25], ["O", "8f", 0.0676, 0.4118, 0.1136], ["O", "8f", 0.0881, 0.3419, 0.9159], ["O", "8f", 0.1028, 0.1706, 0.7386], ["O", "8f", 0.1154, 0.1886, 0.5193], ["O", "8f", 0.1741, 0.3873, 0.3245], ["O", "8f", 0.2119, 0.4017, 0.1084]], "relaxed_in": "r²SCAN", "starting_structure": "a calculated one from the Materials Project"}, "ground_state": {"method": "r²SCAN", "program": "dft", "energy_above_hull_meV_per_atom": 4, "magnetic_order": "none"}, "notes_on_the_results": {"notes": ["Without the coupling, neither edge is a threefold level that lies clear of the other bands, so no split-off energy is given."]}, "run_times": {"this_property": ["r²SCAN+SOC single point with band energies (46 atoms, 20 k-points, with a search for the band edges over many further k-points): 58 s on 16 vCPUs (AMD EPYC)."]}}